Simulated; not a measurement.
{"formula": "SrCaPd2Ga2", "space_group": "P-3m1", "property": "plasma frequency and Fermi velocity", "method": {"name": "r²SCAN", "program": "The DFT code and BoltzTraP2 26.3.1", "known_error": "In our tests on 28 metals, its plasma frequencies missed the measured ones by 13% in the median and were mostly too high, most of all in the magnets Fe and FeSn, at 1.7 and 2.6 times the measured."}, "notes": ["BoltzTraP2 interpolated the bands from 192 irreducible k-points. The sums over the Fermi surface are at 300 K, without spin–orbit coupling. The plasma frequency is Drude's, unscreened. All electrons are taken to have one mean free path λ, which isn't calculated. Correlations that make electrons heavier are left out."], "values": {"plasma_frequency_eV": 5.33, "rms_fermi_velocity_1e5_m_per_s": 6.35, "resistivity_times_mean_free_path_1e-16_ohm_m2": 12.3, "lowest_plasma_frequency_eV": 3.26, "highest_plasma_frequency_eV": 6.11, "resistivity_times_mean_free_path_along_best_axis_1e-16_ohm_m2": 9.69, "resistivity_times_mean_free_path_along_worst_axis_1e-16_ohm_m2": 26.1}, "structure": {"cell": {"a": 4.368, "c": 8.274}, "sites": [["Sr", "1a", 0, 0, 0], ["Ca", "1b", 0, 0, 0.5], ["Pd", "2d", "1/3", "2/3", 0.2736], ["Ga", "2d", "1/3", "2/3", 0.7279]], "relaxed_in": "r²SCAN", "starting_structure": "a calculated one from the Alexandria database"}, "ground_state": {"method": "r²SCAN", "program": "dft", "energy_above_hull_meV_per_atom": 48, "magnetic_order": "none"}, "notes_on_the_results": {"notes": ["The plasma frequency is 6.11 eV in the ab plane and 3.26 along c, with a root mean square of 5.33. On their own k-mesh, these sums have 0.61 states per eV and atom at the Fermi level.", "The resistivity times λ is 9.69 × 10⁻¹⁶ Ω m² in the ab plane and 26.1 along c, with a harmonic mean of 12.3."]}, "run_times": {"this_property": ["r²SCAN single point with band energies, 2 runs (6 atoms, 405 k-points): 15 s (bands at 192 k-points) and 16 s (bands at 76 k-points) on 4 vCPUs (AMD EPYC).", "r²SCAN single point with band energies (6 atoms, 405 k-points, bands at 320 k-points): 10 s on 16 vCPUs (AMD EPYC).", "BoltzTraP2, band interpolation and Boltzmann transport, 2 runs (6 atoms, 5 bands): 8 s (76 irreducible k-points) and 9 s (192 irreducible k-points) on 4 vCPUs (AMD EPYC).", "Together these used 5.9 vCPU-minutes."]}}